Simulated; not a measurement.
{"formula": "BaTb2Te4", "space_group": "Pnma", "property": "effective masses", "method": {"name": "r²SCAN+rVV10 without spin–orbit coupling or phonons, as the bare bands' conductivity masses, averaged over each edge's carriers at 300 K", "program": "Our DFT code and BoltzTraP2 26.3.1", "known_error": "We have no test with 4f electrons in the core, and in our tests against HSE06 with spin–orbit coupling, r²SCAN's mean masses were 8% off for the electrons of 12 semiconductors and 13% off for the holes of nine, which were mostly too light."}, "notes": ["A carrier's mass is the harmonic mean over directions.", "The distance to the next band is the least at one k-point, among the states within 0.1 eV of the edge.", "Spin–orbit coupling on its heavy atoms can change the masses markedly.", "Real 4f levels, which are left out, can lie within the gap, and then take the place of a band edge.", "The remaining notes are on the crystal's structure and ground state.", "Tb is calculated as trivalent, with its 4f electrons held in the core, so their moment and levels are left out. Its PAW file is pslibrary's, regenerated with an added f projector that was set by agreement with VASP.", "Without spin–orbit coupling, a narrow gap in r²SCAN+rVV10 of a compound of Sb, Te, Hg or Tl can be too wide as well as too narrow.", "With spin–orbit coupling a gap in r²SCAN+rVV10 is usually too narrow, so it needn't be nearer the real one than the gap without.", "The ground state's values with spin–orbit coupling are our DFT code's without it, plus the changes that VASP finds in r²SCAN, since our DFT code can't add it with our PAW files that hold 4f electrons in the core."], "caution": "The crystal's structure or ground state is in some doubt; see the notes after the results.", "structure": {"cell": {"a": 13.714, "b": 4.462, "c": 16.214}, "sites": [["Ba", "4c", 0.2387, 0.25, 0.1694], ["Tb", "4c", 0.0598, 0.25, 0.3909], ["Tb", "4c", 0.0812, 0.25, 0.9035], ["Te", "4c", 0.0911, 0.25, 0.5769], ["Te", "4c", 0.2952, 0.25, 0.8382], ["Te", "4c", 0.3718, 0.25, 0.5291], ["Te", "4c", 0.4731, 0.25, 0.2839]], "relaxed_in": "r²SCAN+rVV10", "starting_structure": "a measured one from the Crystallography Open Database"}, "values": {"electron_mass_mₑ": 0.43, "electron_masses_by_direction_mₑ": {"along b": 0.23, "along c": 0.61, "along a": 1.0}, "electron_density_of_states_mass_mₑ": 0.51, "effective_density_of_conduction_states_at_300_K_per_cm3": 9.2e+18, "conduction_bottom_at": "Γ", "distance_to_the_next_conduction_band_eV": 0.22, "hole_mass_mₑ": 0.52, "hole_masses_by_direction_mₑ": {"along a": 0.25, "along c": 0.92, "along b": 1.6}, "hole_density_of_states_mass_mₑ": 0.82, "effective_density_of_valence_states_at_300_K_per_cm3": 1.9e+19, "valence_top_at": "Γ", "distance_to_the_next_valence_band_eV": 0.11}, "ground_state": {"method": "r²SCAN+rVV10", "program": "our DFT code", "energy_above_hull_meV_per_atom": 0, "magnetic_order_without_4f_moments": "none"}, "notes_on_the_results": {"notes": ["The remaining notes are on the crystal's structure and ground state.", "The ground state's band edges weren't searched for again with spin–orbit coupling, so its gap with that may be too wide."]}, "run_times": {"this_property": ["Our DFT code, r²SCAN+rVV10 single point with band energies, 6 runs (28 atoms, 12 k-points): from 26 s (bands at 20 k-points) to 4.0 min (bands at 320 k-points) on 16 vCPUs (AMD EPYC), summing to 13 min.", "Our DFT code, r²SCAN+rVV10 single point with band energies (28 atoms, 12 k-points, bands at 1 k-point): 42 s on 4 vCPUs (Intel Xeon).", "BoltzTraP2, band interpolation and Boltzmann transport (28 atoms, 10 bands, 480 irreducible k-points): 16 s on 4 vCPUs (AMD EPYC).", "Together these used 3.4 vCPU-hours."]}}